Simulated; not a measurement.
{"formula": "LuYO2(O2)", "space_group": "Cm", "property": "point defect", "of": {"defect": "Lu vacancy"}, "method": {"name": "HSE06 supercell at one k-point, with the atoms held where r²SCAN left them after a search in PBEsol, and corrected for its size", "program": "VASP 6.6.1, with our DFT code for the band gap and the permittivities, and pydefect 0.10.1 for the correction", "known_error": "This sort of defect wasn't checked systematically, but donors' levels deeper than 0.1 eV were 0.3 eV from measured ones on average, and anion vacancies' 0.5 eV; it binds localised holes less deeply than our study in r²SCAN, by up to 2 eV in the widest gaps."}, "notes": ["Charges from +3 to −3 were calculated, in a supercell of 66 atoms whose images lie 9.5 Å apart. There, at one mean-value k-point, away from Γ, VASP relaxed 25 defect structures with PBEsol, and then, with r²SCAN, the best at each charge that the defect held. A relaxation stops, often at its first step in the second functional, once it is predicted to gain under 4 meV more in the first or 8 meV in the second, and that gain is counted. One that runs out of steps may have up to 50 meV left. The size correction (after Kumagai and Oba) uses a static permittivity of 10.4 to 11.6 by axis.", "The remaining notes are on the crystal's structure and ground state.", "The gap in r²SCAN is typically 20 to 30% too narrow, by our tests."], "caution": "Some of these results are doubtful; see the notes after them.", "values": {"stable_charges": null, "transition_levels": null}, "structure": {"cell": {"a": 6.77, "b": 3.65, "c": 6.103, "beta": 96.04}, "sites": [["Lu", "2a", 0, 0, 0], ["Y", "2a", 0.3635, 0, 0.457], ["O", "2a", 0.0346, 0, 0.3693], ["O", "2a", 0.327, 0, 0.0773], ["O", "2a", 0.5872, 0, 0.7842], ["O", "2a", 0.7745, 0, 0.6817]], "relaxed_in": "r²SCAN", "starting_structure": "a calculated one from the Alexandria database"}, "ground_state": {"method": "r²SCAN", "program": "our DFT code", "energy_above_hull_meV_per_atom": 17, "magnetic_order": "none"}, "notes_on_the_results": {"notes": ["VASP then ran HSE06 on three of the defect's structures and on the perfect cell, with the atoms held. Those are the states that were stable in r²SCAN or might become so, and the hybrid hasn't tested any other charge. The valence-band top is the perfect cell's highest level, moved by r²SCAN's step from its k-point to the true top, and the gap of 5.9 eV is HSE06's by our DFT code.", "Its levels in HSE06 aren't settled, since not every run finished soundly.", "Counting from the valence-band top, the study from r²SCAN's energies, in the same gap, has (0/−1) not settled; (−1/−2) not settled; (−2/−3) at 2.40 eV. That study's energy at a charge of −2 isn't plain r²SCAN's, whose self-interaction tends to spread a carrier. The trapped hole's energy is taken from its orbital, as calculated in the same structure without that carrier. Not all of that study's levels are settled.", "These further numbers aren't settled. By HSE06's own states, at −2 and −3, (−2/−3) lies 1.95 eV above the valence-band top."]}, "run_times": {"this_property": ["Our DFT code, r²SCAN single point (6 atoms, 128 k-points): 10 s on 4 vCPUs (Intel Xeon Platinum 8488C).", "Our DFT code, HSE06 single point with band energies (6 atoms, 75 k-points, bands at 8 k-points): 32 s on 16 vCPUs (AMD EPYC).", "Our DFT code, r²SCAN single point with band energies (6 atoms, 256 k-points, bands at 4 k-points): 7 s on 4 vCPUs (Intel Xeon 6975P-C).", "Our DFT code, r²SCAN DFPT Γ-point phonons, permittivity and Born charges with their ground state (6 atoms, 128 k-points, further k-points of its own for the field's response): 22 s on 4 vCPUs (Intel Xeon 6975P-C).", "pydefect, finite-size charge corrections, 39 runs: 2 to 4 s each on 4 vCPUs, summing to 1.7 min.", "Its runs, timed or not, include those on the perfect crystal, and the semilocal search for the defect's structures."]}}